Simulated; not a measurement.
{"formula": "YIr2Zn3", "space_group": "P6/mmm", "property": "relaxed structure and formation energy", "method": {"name": "r²SCAN", "program": "our DFT code", "known_error": "On alloys and other crystals with few anions or none in our tests, it missed measured formation enthalpies by 0.05 eV per atom and volumes by 1.5% on average. Its competing phases and elements may have used any of our builds. Put on one zero, their energies agreed within 0.13 meV per atom in nine of ten, but about one magnetic run in fifty ended in another state."}, "notes": ["A learned potential took the relaxation's first steps, and DFT finished it. No distortion of lower symmetry was looked for, except any that an order of spins or orbitals brings, so the crystal may be unstable against one.", "The values with spin–orbit coupling rest on a further run, with no atom moved. All the others leave it out. In our tests on six compounds, our DFT code and VASP differed by 0.01 eV per atom on average in the coupling's effect on the formation energy.", "The hull is built from a list of measured and predicted phases of these elements, in the same method. Most of those were relaxed by a learned potential and then loosely by DFT, which in a few left the potential's cell as it was.", "In our tests the cohesive energies of 22 transition metals missed by 0.4 eV per atom on average, and a compound carries its elements' errors in proportion.", "The states at the Fermi level are averaged over about 0.1 eV.", "A label such as Y1 counts that element's sites, in the structure's order.", "The formation energy is relative to hcp Y (ferromagnetic in r²SCAN, unlike the real metal; the moments lower that metal by about 40 meV per Y atom), fcc Ir and hcp Zn.", "Our list of phases has no other structure of this formula, so none was compared."], "values": {"formation_energy_eV_per_atom": -0.575, "energy_above_hull_meV_per_atom": 0, "cohesive_energy_eV_per_atom": 4.37, "band_gap_eV": 0.0, "states_at_fermi_level_per_eV_per_atom": 0.32, "unenhanced_sommerfeld_coefficient_mJ_per_K2_per_mol_of_atoms": 0.76, "density_g_per_cm3": 10.98, "volume_Å3_per_atom": 16.88, "magnetic_order": "none", "formation_energy_with_spin_orbit_eV_per_atom": -0.561, "band_gap_with_spin_orbit_eV": 0.0, "states_at_fermi_level_with_spin_orbit_per_eV_per_atom": 0.33, "dimensions_of_bonding": 3, "is_polar": false, "nearest_neighbours_Å": {"Ir–Zn": 2.53, "Y–Ir": 2.98}, "neighbours": {"Y1": "6 Ir at 2.98 Å and 12 Zn at 3.39 Å", "Y2": "6 Ir at 3.12 Å and 12 Zn (6 at 3.29 and 6 at 3.37 Å)", "Ir": "6 Zn (2 at 2.53 and 4 at 2.54 Å), 2 Ir at 2.98 Å and 3 Y (1 at 2.98 and 2 at 3.12 Å)", "Zn1": "4 Ir at 2.53 Å, 4 Zn at 2.81 Å and 4 Y at 3.37 Å", "Zn2": "4 Ir at 2.54 Å, 4 Zn (2 at 2.70 and 2 at 2.81 Å) and 4 Y (2 at 3.29 and 2 at 3.39 Å)"}, "lowest_mixture_of_other_formulas": [{"formula": "YIrZn4", "space_group": "F-43m", "share_of_atoms": 0.48, "formation_energy_eV_per_atom": -0.487, "structure_is_from": "Alexandria"}, {"formula": "YIr2", "space_group": "Fd-3m", "share_of_atoms": 0.26, "formation_energy_eV_per_atom": -0.872, "structure_is_from": "the Materials Project"}, {"formula": "Ir4Zn9", "space_group": "I4/mmm", "share_of_atoms": 0.26, "formation_energy_eV_per_atom": -0.305, "structure_is_from": "our own calculations"}], "energy_above_that_mixture_meV_per_atom": -35}, "structure": {"cell": {"a": 9.247, "c": 4.104}, "sites": [["Y", "1a", 0, 0, 0], ["Y", "2d", "1/3", "2/3", 0.5], ["Ir", "6l", 0.1862, 0.3724, 0], ["Zn", "3f", 0.5, 0, 0], ["Zn", "6k", 0.2921, 0, 0.5]], "relaxed_in": "r²SCAN", "before_relaxation": {"source": "a guess, made by putting other elements into another crystal's structure, and relaxing or resizing it with learned potentials", "space_group": "P6/mmm", "cell": {"a": 9.206, "c": 4.135}, "sites": [["Y", "1a", 0, 0, 0], ["Y", "2d", "1/3", "2/3", 0.5], ["Ir", "6l", 0.186, 0.372, 0], ["Zn", "3f", 0.5, 0, 0], ["Zn", "6k", 0.2977, 0, 0.5]]}}, "notes_on_the_results": {"notes": ["The relaxed crystal is itself among the listed phases, one built by analogy with a form of LaIr₂Zn₃.", "No lower state came from starting with parallel spins."]}, "run_times": {"relaxation_and_ground_state": ["The learned potential PET-MAD, first guess at the structure, which DFT may not use (18 atoms): 12 s on 4 vCPUs (AMD EPYC).", "Our DFT code, r²SCAN single point, 5 runs (18 atoms): from 15 s (144 k-points, light settings) to 43 s (144 k-points, spin-polarised, light settings) on 4 vCPUs (Intel Xeon), summing to 2.5 min.", "Our DFT code, r²SCAN relaxation, 2 runs (18 atoms): 9 s (324 k-points, 3 steps) and 15 s (144 k-points, 6 steps) on 16 vCPUs.", "Our DFT code, r²SCAN single point with band energies (18 atoms, 250 k-points, bands at 92 k-points): 26 s on 16 vCPUs (Intel Xeon).", "Our DFT code, r²SCAN single point with density of states (18 atoms, 112 k-points, 896-point k-mesh for the density of states): 22 s on 16 vCPUs (Intel Xeon).", "Our DFT code, r²SCAN+SOC single point with density of states (18 atoms, 112 k-points, 896-point k-mesh for the density of states): 64 s on 16 vCPUs (Intel Xeon).", "Together these used 47 vCPU-minutes."]}}